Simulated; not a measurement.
{"formula": "Pb2BrCl3", "space_group": "P3m1", "property": "spin–orbit splittings at the band edges", "method": {"name": "r²SCAN with spin–orbit coupling", "program": "dft", "known_error": "In our tests on 11 semiconductors with no atom heavier than tellurium, r²SCAN's split-off energies were typically 5% under the measured ones (in Carrier and Wei, arXiv:cond-mat/0403409), while its gaps are usually too narrow, and its spin splittings have had only one test against measurement (Sakano et al., arXiv:1205.3005)."}, "notes": ["The bands, and so the gap, were made self-consistent with spin–orbit coupling, with no atom moved.", "The ground state's gap with the coupling is from another run, whose band edges were sought in another way.", "The remaining notes are on the crystal's structure and ground state.", "Without spin–orbit coupling, the gap in r²SCAN+rVV10 of a halide of Tl or Pb is typically about 10% too narrow.", "With spin–orbit coupling a gap in r²SCAN+rVV10 is usually too narrow, so it needn't be nearer the real one than the gap without."], "caution": "The crystal's structure or ground state is in some doubt; see the notes after the results.", "values": {"r²SCAN_gap_without_the_coupling_eV": 3.1, "r²SCAN_gap_with_the_coupling_eV": 2.53, "valence_top_at": "K", "conduction_bottom_at": "Γ", "valence_spin_splitting_meV": 81, "conduction_spin_splitting_meV": 0, "conduction_spin_splitting_coefficient_α_eV_Å": "under 0.05"}, "structure": {"cell": {"a": 4.373, "c": 22.906}, "sites": [["Pb", "1a", 0, 0, 0], ["Pb", "1a", 0, 0, 0.2429], ["Pb", "1b", "1/3", "2/3", 0.4805], ["Pb", "1b", "1/3", "2/3", 0.7235], ["Br", "1a", 0, 0, 0.7975], ["Br", "1c", "2/3", "1/3", 0.9263], ["Cl", "1a", 0, 0, 0.5442], ["Cl", "1b", "1/3", "2/3", 0.0634], ["Cl", "1b", "1/3", "2/3", 0.3063], ["Cl", "1c", "2/3", "1/3", 0.1796], ["Cl", "1c", "2/3", "1/3", 0.4179], ["Cl", "1c", "2/3", "1/3", 0.6604]], "relaxed_in": "r²SCAN+rVV10", "starting_structure": "a calculated one from the Open Quantum Materials Database"}, "ground_state": {"method": "r²SCAN+rVV10", "program": "dft", "energy_above_hull_meV_per_atom": 91, "magnetic_order": "none"}, "notes_on_the_results": {"notes": ["Without the coupling, neither edge is a threefold level that lies clear of the other bands, so no split-off energy is given.", "Spins at the valence edge: the next level's spin isn't opposed to the edge's. The edge and the nearest level with an opposed spin lie 81 meV apart, with their spins along [0 0 1]. The edge is a valley away from the k-points at which time reversal makes them meet, so it has no linear coefficient.", "Spins at the conduction edge: the band's two branches lie within 1 meV of each other. Near Γ they have no splitting that is linear in k, or one with a coefficient under 0.05 eV Å. The fit gives about 0.047, which is too small to be resolved here.", "The remaining notes are on the crystal's structure and ground state.", "The crystal's relaxation moved far from the starting structure.", "Another structure of this formula, one from Alexandria in space group C2/m, lies 10 meV per atom below the crystal."]}, "run_times": {"this_property": ["r²SCAN single point, 2 runs (12 atoms): 10 s (27 k-points) and 20 s (144 k-points) on 4 vCPUs (Intel Xeon).", "r²SCAN single point with band energies, 2 runs (12 atoms, 27 k-points): 15 s (bands at 16 k-points) and 25 s (bands at 33 k-points) on 4 vCPUs (Intel Xeon).", "r²SCAN+SOC single point with band energies (12 atoms, 27 k-points, with a search for the band edges over many further k-points): 27 s on 16 vCPUs (Intel Xeon).", "Together these used 12 vCPU-minutes."]}}